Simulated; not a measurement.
{"formula": "La2Mo2O7", "space_group": "I4_1/a", "property": "band gap", "method": {"name": "HSE06, without phonons or spin–orbit coupling", "program": "dft", "known_error": "In our one test on a magnet of a 4d or 5d metal HSE06's gap was about 2 eV wider than the measured one, and in 44 magnetic insulators of 3d metals it missed by 0.7 eV on average."}, "notes": ["Those differ slightly, which adds to the error of any difference between the runs, and can by itself fail a check.", "The least direct gap is taken within one spin.", "HSE06's band edges were sought on its k-mesh, at points where the ground state's bands lie at or near their edges, and where its own levels pointed to a narrower gap. So a place that symmetry doesn't fix is usually taken from those bands, and is only rough.", "An atomic sphere holds only a third to three quarters of a 4d or 5d ion's spin.", "Coordinates of k are in the reciprocal axes of the conventional cell.", "The remaining notes are on the crystal's structure and ground state.", "The gap in r²SCAN+U may be too narrow, but a U on Mo or W can also open a gap in a crystal that is really a metal.", "r²SCAN+U can choose the wrong magnetic order, or give one to a crystal that really has none.", "With a U, an order of the d orbitals can distort a crystal far more than it really does."], "caution": "Some of these results are doubtful; see the notes after them.", "values": {"band_gap_eV": 0.9, "gap_type": "indirect", "valence_top_at": "near k = (0.64, 0.22, 0.05)", "conduction_bottom_at": "Γ", "least_direct_gap_eV": 1.35, "least_direct_gap_at": "near k = (0.43, 0.09, 0)", "sizes_of_the_largest_moments_within_atomic_spheres_μB": {"Mo": 1.15}}, "structure": {"origin_choice": 2, "cell": {"a": 7.515, "c": 10.624}, "sites": [["La", "8c", 0, 0, 0], ["Mo", "8d", 0, 0, 0.5], ["O", "4a", 0, 0.25, 0.125], ["O", "8e", 0, 0.25, 0.4219], ["O", "16f", 0.204, 0.0441, 0.6319]], "relaxed_in": "r²SCAN+U (U = 2.7 eV on Mo)", "starting_structure": "a calculated one from the Alexandria database"}, "ground_state": {"method": "r²SCAN+U", "program": "dft", "energy_above_hull_meV_per_atom": 0, "band_gap_eV": 0.77, "magnetic_order": "ferromagnetic"}, "notes_on_the_results": {"notes": ["Both edges belong to the majority spin.", "HSE06 can hold up moments and open a false gap in a compound of a 4d or 5d metal that is really a metal, as many ruthenates and molybdates are.", "The remaining notes are on the crystal's structure and ground state.", "The crystal's relaxation began in space group Fd-3m with 22 atoms in the primitive cell, and didn't keep that symmetry.", "The gap depends on the magnetic order: on the k-points of the final runs in r²SCAN+U, an order with opposed spins at +16.7 meV per Mo has a gap about 0.3 eV wider than the given order's."]}, "run_times": {"this_property": ["HSE06 single point with band energies (22 atoms, 3×3×3 k-mesh, bands at 7 k-points, spin-polarised): 77 s on 16 vCPUs (AMD EPYC).", "PBEsol+U single point, 2 runs (22 atoms, 2×2×2 k-mesh, spin-polarised): 9 to 10 s each on 4 vCPUs (AMD EPYC).", "PBEsol+U search for the lowest filling of the orbitals (22 atoms, 2×2×2 k-mesh, spin-polarised, light settings): 76 s on 4 vCPUs (AMD EPYC).", "HSE06 single point with band energies (22 atoms, 3×3×3 k-mesh, bands at 7 k-points, spin-polarised): 4.5 min on 16 vCPUs (AMD EPYC).", "Together these used 99 vCPU-minutes."]}}